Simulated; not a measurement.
{"material": "amorphous Hf₅₀Pb₅₀ oxide", "family": "optical oxide films and glasses", "design": {"base": "Pb", "second": "Hf", "second_percent": 50, "third": null, "third_percent": 0, "fourth": null, "fourth_percent": 0}, "nominal_atomic_percent": {"Hf": 20.0, "O": 60.0, "Pb": 20.0}, "method": "One cell of this glass, which learned potentials quenched from the melt and DFT then relaxed. One cell's values scatter about the glass's. Springs kept the hot anions from pairing. So fast a quench leaves more disorder than a real glass has, and the composition may really crystallise or unmix. VASP then calculated the cells in r²SCAN+rVV10 at one k-point, without spin. A cell counts as relaxed if no force is over 0.15 eV/Å. A learned potential proposes how the ions follow a strain or a field, and directions in which it slides are pinned. That can leave one cell's modulus a fifth too high. The moduli are Voigt's averages, an upper bound. Neighbours are counted within 1.32 times the cation's usual distance to its three nearest anions, and their means are over the cations. The mean bond length averages each kind of bond's median. The formation energy is from the elements' crystals and molecules, whose runs had their own cutoff and k-meshes, with no correction. The electrons' responses are plain r²SCAN's. The spectrum is of independent electrons on a finer mesh, with the empty bands raised by HSE06's shift. Tauc's line is fitted where α is 30,000 to 200,000 per cm, and no gap is given where it ends well below the cells' lowest transitions. The index is at 633 nm, from ε∞ in a finite field, with that spectrum's dispersion.", "check_against_measurements": {"summary": "Against measurements on dense films and bulk glasses of oxides and oxynitrides, this method's mean error, and its root-mean-square error in a change, were: density 1% low and 5% (45 cases); Young's modulus 18% low and 21% (29 cases); index 1% high and 3% (34 cases); dielectric constant κ 3% low and 37% (76 cases); Tauc gap 13% low and 23% (31 cases, and 1 with no value). Over amorphous materials of all sorts, they were 1% high and 2% for 50 bond lengths, and 1% high and 13% for 53 coordination numbers. No formation energy or thermal conductivity was compared.", "properties": {"density": {"bar": "met", "least_change_taken_as_resolved": "12%"}, "Young's modulus": {"bar": "missed, with an error in a change of 21% (23% among films), against a bar of 11% and 64% for predicting no change", "least_change_taken_as_resolved": "26%"}, "refractive index": {"bar": "missed, with an error in a change of 4.1% among films, against a bar of 3.5% and 19% for predicting no change", "least_change_taken_as_resolved": "7%"}, "dielectric constant κ": {"bar": "missed, with an error in a change of 37% (45% among films), against a bar of 15% and 90% for predicting no change", "least_change_taken_as_resolved": "57%"}, "Tauc gap": {"bar": "missed, with an error in a change of 23%, against a bar of 9% and 39% for predicting no change", "least_change_taken_as_resolved": "26%"}, "mean bond length": {"bar": "missed, with an error in a change of 2.7% among films, against a bar of 2% and 22% for predicting no change", "least_change_taken_as_resolved": "4%"}, "mean coordination number": {"bar": "missed, with an error in a change of 13% (15% among films), against a bar of 10% and 69% for predicting no change", "least_change_taken_as_resolved": "17%"}}}, "atoms_in_the_cell": {"Hf": 20, "O": 60, "Pb": 20}, "density_g_per_cm3": 9.044, "youngs_modulus_gpa": 68.188, "mean_coordination": 5.325, "mean_bond_length_angstrom": 2.234, "formation_energy_ev_per_atom": -2.725, "static_dielectric_constant": 21.793, "refractive_index": 2.296, "tauc_gap_ev": 3.113, "bulk_modulus_gpa": 54.021, "shear_modulus_gpa": 26.437, "electronic_dielectric_constant": 4.961, "hse06_gap_between_levels_at_gamma_ev": 3.467, "failures": [], "structure_from_the_learned_potential": {"cubic_cell_side_angstrom": 11.699, "positions_angstrom": {"Hf": [[5.41, 0.614, 5.823], [4.536, 8.423, 6.254], [10.425, 7.386, 4.812], [10.251, 9.578, 1.764], [1.438, 6.973, 6.544], [1.449, 8.888, 3.715], [8.505, 9.241, 10.805], [8.776, 3.674, 11.307], [3.508, 6.3, 4.071], [3.987, 6.056, 8.404], [0.352, 11.074, 10.062], [2.911, 8.984, 9.641], [2.548, 0.929, 4.318], [2.238, 3.377, 2.211], [5.816, 6.398, 11.013], [2.882, 6.638, 0.778], [5.1, 3.028, 3.75], [11.121, 5.908, 1.93], [6.292, 10.309, 8.172], [7.984, 2.501, 5.191]], "O": [[2.955, 7.92, 2.579], [10.586, 9.728, 11.241], [7.119, 3.327, 3.422], [9.47, 4.832, 1.162], [3.375, 0.858, 6.311], [5.032, 5.023, 4.12], [5.866, 5.524, 9.155], [0.907, 9.291, 9.122], [0.534, 9.845, 2.18], [9.909, 5.702, 3.75], [11.269, 6.317, 6.364], [1.95, 5.827, 8.134], [2.977, 3.035, 4.222], [10.361, 7.588, 1.083], [7.983, 4.23, 6.397], [0.437, 0.337, 0.093], [4.634, 0.974, 3.924], [1.647, 1.434, 2.563], [4.962, 7.219, 1.016], [2.17, 5.505, 5.37], [2.772, 7.962, 5.17], [2.861, 5.362, 2.419], [8.38, 3.857, 9.368], [1.388, 0.602, 8.734], [3.856, 5.333, 11.241], [0.347, 8.632, 5.446], [0.353, 4.083, 2.599], [0.771, 1.006, 5.343], [7.328, 0.61, 4.957], [4.365, 3.056, 1.891], [7.389, 7.589, 10.782], [8.802, 7.827, 5.962], [4.706, 6.363, 6.545], [2.454, 10.622, 4.077], [10.421, 11.396, 8.959], [3.021, 8.109, 7.672], [5.181, 7.802, 4.339], [9.859, 11.585, 2.38], [3.95, 4.011, 8.091], [5.824, 2.66, 5.722], [0.932, 5.78, 0.5], [9.776, 8.94, 3.612], [2.241, 3.016, 0.234], [5.344, 10.271, 6.012], [6.858, 4.765, 0.135], [9.194, 1.903, 6.826], [7.283, 10.472, 9.901], [2.114, 8.097, 11.336], [5.985, 0.585, 7.789], [8.431, 1.879, 0.295], [10.7, 3.31, 10.928], [0.358, 7.12, 3.304], [8.106, 10.483, 7.153], [4.351, 7.513, 9.879], [8.289, 9.851, 1.014], [6.186, 8.347, 7.545], [4.297, 10.268, 8.75], [9.384, 8.412, 9.116], [2.517, 10.749, 10.618], [9.713, 2.355, 4.118]], "Pb": [[10.22, 9.641, 7.479], [6.192, 3.376, 8.169], [11.52, 7.633, 10.62], [11.251, 3.964, 4.669], [4.559, 3.234, 11.445], [8.57, 0.879, 8.775], [4.99, 8.965, 2.395], [3.556, 0.65, 9.343], [7.732, 0.341, 1.787], [9.839, 3.902, 7.731], [7.964, 6.94, 8.185], [0.991, 4.121, 10.46], [1.588, 11.099, 6.832], [2.292, 3.518, 6.751], [2.175, 11.215, 1.222], [6.742, 5.952, 5.334], [7.632, 5.339, 2.27], [10.939, 1.807, 1.311], [10.375, 0.307, 4.747], [7.739, 9.676, 5.012]]}}, "structure_relaxed_by_dft": {"cubic_cell_side_angstrom": 11.678, "positions_angstrom": {"Hf": [[5.404, 0.615, 5.816], [4.522, 8.407, 6.235], [10.4, 7.365, 4.803], [10.234, 9.574, 1.757], [1.424, 6.968, 6.546], [1.446, 8.861, 3.706], [8.501, 9.221, 10.788], [8.746, 3.666, 11.286], [3.506, 6.283, 4.081], [3.972, 6.043, 8.383], [0.33, 11.029, 10.068], [2.892, 8.96, 9.614], [2.544, 0.929, 4.31], [2.259, 3.375, 2.194], [5.797, 6.383, 10.998], [2.878, 6.626, 0.777], [5.095, 3.031, 3.758], [11.104, 5.891, 1.911], [6.271, 10.286, 8.159], [7.983, 2.497, 5.168]], "O": [[2.949, 7.905, 2.573], [10.583, 9.715, 11.223], [7.115, 3.319, 3.4], [9.456, 4.824, 1.152], [3.37, 0.89, 6.311], [5.038, 5.019, 4.108], [5.854, 5.523, 9.131], [0.888, 9.25, 9.084], [0.545, 9.82, 2.162], [9.886, 5.684, 3.731], [11.232, 6.296, 6.357], [1.924, 5.853, 8.16], [2.976, 3.038, 4.219], [10.337, 7.573, 1.071], [7.989, 4.224, 6.37], [0.426, 0.353, 0.097], [4.619, 0.97, 3.917], [1.637, 1.441, 2.569], [4.958, 7.215, 1.015], [2.161, 5.489, 5.382], [2.754, 7.948, 5.164], [2.866, 5.353, 2.416], [8.365, 3.923, 9.349], [1.362, 0.599, 8.716], [3.86, 5.316, 11.222], [0.339, 8.612, 5.432], [0.365, 4.078, 2.589], [0.772, 1.022, 5.354], [7.31, 0.608, 4.929], [4.372, 3.058, 1.896], [7.372, 7.574, 10.732], [8.772, 7.811, 5.94], [4.682, 6.346, 6.511], [2.444, 10.603, 4.068], [10.394, 11.369, 8.945], [3.026, 8.104, 7.657], [5.165, 7.792, 4.326], [9.854, 11.569, 2.376], [3.928, 4.003, 8.079], [5.831, 2.66, 5.715], [0.945, 5.748, 0.491], [9.769, 8.93, 3.606], [2.262, 2.976, 0.23], [5.324, 10.256, 6.016], [6.835, 4.747, 0.129], [9.196, 1.871, 6.77], [7.286, 10.454, 9.879], [2.089, 8.078, 11.315], [5.979, 0.59, 7.778], [8.396, 1.861, 0.275], [10.677, 3.301, 10.902], [0.355, 7.099, 3.293], [8.077, 10.465, 7.141], [4.325, 7.491, 9.876], [8.277, 9.826, 1.014], [6.156, 8.323, 7.546], [4.282, 10.26, 8.76], [9.391, 8.385, 9.113], [2.478, 10.715, 10.6], [9.701, 2.351, 4.075]], "Pb": [[10.204, 9.609, 7.46], [6.188, 3.366, 8.15], [11.504, 7.579, 10.573], [11.242, 3.964, 4.656], [4.611, 3.22, 11.423], [8.544, 0.877, 8.766], [4.986, 8.979, 2.395], [3.517, 0.68, 9.341], [7.711, 0.36, 1.82], [9.859, 3.896, 7.718], [7.923, 6.9, 8.219], [1.018, 4.07, 10.407], [1.591, 11.072, 6.824], [2.264, 3.471, 6.736], [2.174, 11.204, 1.224], [6.771, 5.973, 5.329], [7.614, 5.349, 2.28], [10.912, 1.838, 1.333], [10.357, 0.316, 4.779], [7.733, 9.67, 4.976]]}}, "run_times": ["melt and quench on the learned potential PET-MAD-S 1.6 (with VASP's single points, to correct its pressure), 6 runs (100 atoms): 7,382 to 7,912 s each on 4 vCPUs (AMD EPYC).", "r²SCAN+rVV10 relaxation in VASP, 6 runs (100 atoms): 523 to 1,856 s each on 16 vCPUs (AMD EPYC, Intel Xeon).", "r²SCAN response to a field in VASP, 3 runs (100 atoms): 1,383 to 3,286 s each on 16 vCPUs (AMD EPYC, Intel Xeon).", "r²SCAN response to a field in VASP (again, by damped steps, as the Born charges had missed their sum rule), 3 runs (100 atoms): 2,037 to 3,852 s each on 16 vCPUs (AMD EPYC, Intel Xeon).", "r²SCAN+rVV10 force constants in VASP, 3 runs (100 atoms): 694 to 1,022 s each on 16 vCPUs (AMD EPYC, Intel Xeon).", "r²SCAN+rVV10 elastic constants in VASP, 6 runs (100 atoms): 1,235 to 2,262 s each on 16 vCPUs (AMD EPYC, Intel Xeon).", "HSE06 levels in VASP, 4 runs (100 atoms): 283 to 528 s each on 16 vCPUs (AMD EPYC, Intel Xeon).", "r²SCAN optical spectrum in VASP, 4 runs (100 atoms): 834 to 1,306 s each on 16 vCPUs (AMD EPYC, Intel Xeon).", "r²SCAN response to a field in VASP, with no result: 24,951 s on 16 vCPUs (AMD EPYC)."]}